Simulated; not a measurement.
{"formula": "MoPd2Au", "space_group": "P4/mmm", "property": "relaxed structure and formation energy", "method": {"name": "r²SCAN", "program": "dft", "known_error": "On alloys and other crystals with few anions or none in our tests, it missed measured formation enthalpies by 0.05 eV per atom and volumes by 1.5% on average. Its competing phases and elements may have used one too. Put on one zero, their energies agreed within 0.13 meV per atom in nine of ten, but about one magnetic run in fifty ended in another state."}, "notes": ["A learned potential took the relaxation's first steps, and DFT finished it. No distortion of lower symmetry was looked for, except any that an order of spins or orbitals brings, so the crystal may be unstable against one.", "The values with spin–orbit coupling rest on a further run, with no atom moved. All the others leave it out.", "The hull is built from a list of measured and predicted phases of these elements, in the same method. Most of those were relaxed by a learned potential and then loosely by DFT, which in a few left the potential's cell as it was.", "In our tests the cohesive energies of 22 transition metals missed by 0.4 eV per atom on average, and a compound carries its elements' errors in proportion.", "The states at the Fermi level are averaged over about 0.1 eV.", "The formation energy is relative to bcc Mo, fcc Pd (ferromagnetic in r²SCAN, unlike the real metal; the moments lower that metal by about 10 meV per Pd atom) and fcc Au.", "Our list of phases has no other structure of this formula, so none was compared."], "structure": {"cell": {"a": 2.769, "c": 8.123}, "sites": [["Mo", "1a", 0, 0, 0], ["Pd", "2h", 0.5, 0.5, 0.2358], ["Au", "1b", 0, 0, 0.5]], "relaxed_in": "r²SCAN", "before_relaxation": {"source": "a calculated one from the Open Quantum Materials Database", "space_group": "P4/mmm", "cell": {"a": 2.801, "c": 8.117}, "sites": [["Mo", "1a", 0, 0, 0], ["Pd", "2h", 0.5, 0.5, 0.2354], ["Au", "1b", 0, 0, 0.5]]}}, "values": {"formation_energy_eV_per_atom": -0.09, "energy_above_hull_meV_per_atom": 0, "cohesive_energy_eV_per_atom": 4.4, "band_gap_eV": 0.0, "states_at_fermi_level_per_eV_per_atom": 0.55, "unenhanced_sommerfeld_coefficient_mJ_per_K2_per_mol_of_atoms": 1.31, "density_g_per_cm3": 13.48, "volume_Å3_per_atom": 15.57, "magnetic_order": "none", "formation_energy_with_spin_orbit_eV_per_atom": -0.093, "band_gap_with_spin_orbit_eV": 0.0, "states_at_fermi_level_with_spin_orbit_per_eV_per_atom": 0.56, "dimensions_of_bonding": 3, "is_polar": false, "nearest_neighbours_Å": {"Mo–Pd": 2.74, "Au–Au": 2.77}, "neighbours": {"Mo": "8 Pd at 2.74 Å and 4 Mo at 2.77 Å [cuboctahedron]", "Pd": "4 Mo at 2.74 Å, 4 Pd at 2.77 Å and 4 Au at 2.91 Å [cuboctahedron]", "Au": "4 Au at 2.77 Å and 8 Pd at 2.91 Å [cuboctahedron]"}, "lowest_mixture_of_other_formulas": [{"formula": "PdAu", "space_group": "I4_1/amd", "share_of_atoms": 0.5, "formation_energy_eV_per_atom": -0.111, "structure_is_from": "our own calculations"}, {"formula": "MoPd2", "space_group": "Immm", "share_of_atoms": 0.375, "formation_energy_eV_per_atom": -0.079, "structure_is_from": "the Materials Project"}, {"formula": "Mo", "share_of_atoms": 0.125}], "energy_above_that_mixture_meV_per_atom": -5}, "notes_on_the_results": {"notes": ["No lower state came from starting with parallel or opposed spins. The first, coarse run had moments, which died in the relaxation."]}, "run_times": {"relaxation_and_ground_state": ["The learned potential PET-MAD, first guess at the structure, which DFT may not use (4 atoms): 19 s on 4 vCPUs (AMD EPYC).", "r²SCAN single point, 12 runs: from 3 s (4 atoms, 486 k-points, light settings) to 22 s (8 atoms, 400 k-points, spin-polarised, light settings) on 4 vCPUs (AMD EPYC), summing to 2.0 min.", "r²SCAN relaxation, 2 runs (4 atoms, 588 k-points, spin-polarised, 5 steps): 11 to 15 s each on 4 vCPUs (AMD EPYC).", "r²SCAN relaxation (4 atoms, 3,380 k-points, 5 steps): 13 s on 16 vCPUs (AMD EPYC).", "r²SCAN single point with band energies (4 atoms, 726 k-points, bands at 313 k-points): 13 s on 4 vCPUs (AMD EPYC).", "r²SCAN single point with density of states (4 atoms, 2,250 k-points): 12 s on 4 vCPUs (AMD EPYC).", "r²SCAN+SOC single point with density of states (4 atoms, 2,250 k-points): 15 s on 16 vCPUs (AMD EPYC).", "Together these used 20 vCPU-minutes."]}}